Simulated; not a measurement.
{"formula": "Ba3CoO4", "space_group": "C2/c", "property": "orbital make-up of the electronic states", "method": {"name": "r²SCAN+U (U = 2.3 eV on Co), with Löwdin's projections of the states", "program": "our DFT code", "known_error": "In our tests on eleven compounds of Cr to Ni, VASP's U, which acts on other orbitals than our DFT code's, gave the d states 1 to 9 points more of the valence edge, in one made the lowest empty state another band's, and moved the d states' centre up by up to 0.4 eV and the anion's p down by up to 0.6 in the five where those were compared, while another choice of orbitals often changes a share by 10 to 60% of itself."}, "notes": ["Our DFT code projects the states on free atoms' orbitals, made orthogonal by Löwdin's method, and our own script averages over energy, so counts and shares are approximate.", "A shell's centre is the mean energy of the middle 80% of its filled states, over all its element's atoms, and its marks are the means around their 10% and 90% points. Its count includes its share of the bonds, so a formally empty shell has one too.", "What a shell has below the lowest energy that is counted, as in the 2s bands of N, O and F, is left out, so its count can be short.", "Energies are from the valence-band top, and states are counted down to −12 eV, or −17 for Ba 5p. A shell may have gaps between its marks, so its centre is a mean and needn't be a level. Weight in a distant band can pull a mark far out, and the centre too.", "The U lowers the filled states of the shell that it acts on and raises the empty ones, so these figures depend on its size.", "The shares of the highest filled and the lowest empty state are means over any states that are degenerate with them. Those within 0.3 eV can differ, since a flatter band nearby can outweigh that state.", "The rest of the states lies in shells that aren't named, such as most elements' outer s, or in no orbital, as between the atoms. Most metals' empty p shells aren't projected on, so their neighbours' counts and shares take in part of that weight.", "The empty d shell of Ba is projected on for the shares, and not for the counts.", "The d shell of Ba is wide enough to take in part of the neighbours' states, so its weight in the filled states can be too high.", "These states are calculated without spin–orbit coupling, which would split Ba 5p.", "The remaining notes are on the crystal's structure and ground state.", "In our tests on oxides, the gap in r²SCAN with a U missed measured ones by 0.5 eV on average, and was about as often too wide as too narrow.", "r²SCAN+U can choose the wrong magnetic order, or give one to a crystal that really has none.", "With a U, an order of the d orbitals can distort a crystal far more than it really does."], "caution": "The crystal's structure or ground state is in some doubt; see the notes after the results.", "values": {"filled_shells": {"Ba 5p": {"electrons_per_atom": 5.9, "centre_eV": -11.53, "lower_mark_eV": -12.1, "upper_mark_eV": -10.8}, "Co 3d": {"electrons_per_atom": 7.2, "centre_eV": -3.15, "lower_mark_eV": -5.4, "upper_mark_eV": -0.4}, "O 2p": {"electrons_per_atom": 5.3, "centre_eV": -1.96, "lower_mark_eV": -3.9, "upper_mark_eV": -0.5}}, "shares_within_0.3_eV_of_the_valence_band_top_percent": {"Co 3d": 48, "O 2p": 46, "Ba 5d": 4, "the rest": 2}, "shares_within_0.3_eV_of_the_conduction_band_bottom_percent": {"Co 3d": 56, "Ba 5d": 22, "O 2p": 16, "the rest": 6}, "shares_of_the_highest_filled_state_percent": {"Co 3d": 50, "O 2p": 46, "Ba 5d": 2, "the rest": 2}, "shares_of_the_lowest_empty_state_percent": {"Co 3d": 62, "O 2p": 18, "Ba 5d": 18, "the rest": 3}, "other_spins_edge_below_the_valence_band_top_eV": 0.16, "other_spins_edge_above_the_conduction_band_bottom_eV": 0.08, "top_and_bottom_have_opposite_spins": false}, "structure": {"cell": {"a": 11.942, "b": 7.858, "c": 7.214, "beta": 118.21}, "sites": [["Ba", "4e", 0, 0.6681, 0.25], ["Ba", "8f", 0.2055, 0.0378, 0.6635], ["Co", "4e", 0, 0.2578, 0.25], ["O", "4c", 0.25, 0.25, 0], ["O", "4e", 0, 0.0153, 0.25], ["O", "8f", 0.1181, 0.3615, 0.4889]], "relaxed_in": "r²SCAN+U (U = 2.3 eV on Co)", "starting_structure": "a guess, made by putting other elements into another crystal's structure, and relaxing or resizing it with learned potentials"}, "ground_state": {"method": "r²SCAN+U", "program": "our DFT code", "energy_above_hull_meV_per_atom": 17, "magnetic_order": "ferromagnetic", "kind_of_order_is_decided_in_this_method": false}, "notes_on_the_results": {"notes": ["The highest energy at which Ba 5p holds most of the states is −10.86 eV, and the next band begins 5.30 eV above that.", "The remaining notes are on the crystal's structure and ground state.", "The crystal's relaxation began in space group R-3c with 16 atoms in the primitive cell, and didn't keep that symmetry.", "The magnetic order is undecided, since the lowest states are too close to rank with confidence.", "The gap depends on the order: in r²SCAN+U and on the same k-points, another state, with opposed spins and no net moment, has a gap that is 0.09 eV wider.", "The electrons with a U may settle in several states, and this is the lowest that a search found in this cell."]}, "run_times": {"this_property": ["Our DFT code, r²SCAN+U single point with density of states, 2 runs (16 atoms, 4×4×4 k-mesh, 9×9×9 k-mesh for the density of states, spin-polarised): 75 to 89 s each on 16 vCPUs (AMD EPYC).", "Of these, the runs added for the analysis of the shells (methods run: r²SCAN+U) used 24 vCPU-minutes.", "Of these, the runs added for the analysis of the band edges (methods run: r²SCAN+U) used 20 vCPU-minutes.", "A calculation may also rest on runs that weren't added for it."]}}